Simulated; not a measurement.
{"formula": "Ca5CdO6", "space_group": "C2/m", "property": "orbital make-up of the electronic states", "method": {"name": "r²SCAN, with Löwdin's projections of the states", "program": "our DFT code", "known_error": "In our tests on 61 crystals, our DFT code and VASP agreed within 0.05 eV on a centre and 1 point on a share nine times in ten, but another choice of orbitals often changes a share by 10 to 60% of itself, and typically moves a centre by 0.1 eV, or by 0.3 for an early metal's d and 0.7 for a metal's p."}, "notes": ["Our DFT code projects the states on free atoms' orbitals, made orthogonal by Löwdin's method, and our own script averages over energy, so counts and shares are approximate.", "A shell's centre is the mean energy of the middle 80% of its filled states, over all its element's atoms, and its marks are the means around their 10% and 90% points. Its count includes its share of the bonds, so a formally empty shell has one too.", "What a shell has below the lowest energy that is counted, as in the 2s bands of N, O and F, is left out, so its count can be short.", "In our tests against measurement (in arXiv:1505.05245 and arXiv:2007.11150), r²SCAN put the d states of Zn and Cd 1.6 to 3.2 eV too high.", "Energies are from the valence-band top, and states are counted down to −12 eV, or −17 for Cd 4d. A shell may have gaps between its marks, so its centre is a mean and needn't be a level. Weight in a distant band can pull a mark far out, and the centre too.", "The shares of the highest filled and the lowest empty state are means over any states that are degenerate with them. Those within 0.3 eV can differ, since a flatter band nearby can outweigh that state.", "The empty d shell of Ca is projected on for the shares, and not for the counts.", "The d shell of Ca is wide enough to take in part of the neighbours' states, so its weight in the filled states can be too high.", "The remaining notes are on the crystal's structure and ground state.", "The gap in r²SCAN is typically 20 to 30% too narrow, by our tests."], "caution": "Some of these results are doubtful; see the notes after them.", "structure": {"cell": {"a": 5.851, "b": 10.13, "c": 5.848, "beta": 109.49}, "sites": [["Ca", "2a", 0, 0, 0], ["Ca", "4g", 0, 0.3351, 0], ["Ca", "4h", 0, 0.167, 0.5], ["Cd", "2d", 0, 0.5, 0.5], ["O", "4i", 0.2477, 0, 0.7521], ["O", "8j", 0.248, 0.168, 0.248]], "relaxed_in": "r²SCAN", "starting_structure": "a calculated one from the Open Quantum Materials Database"}, "values": {"filled_shells": {"Cd 4d": {"electrons_per_atom": 10.0, "centre_eV": -6.37, "lower_mark_eV": -6.4, "upper_mark_eV": -5.9}, "O 2p": {"electrons_per_atom": 5.4, "centre_eV": -1.15, "lower_mark_eV": -2.3, "upper_mark_eV": -0.3}}, "shares_within_0.3_eV_of_the_valence_band_top_percent": {"O 2p": 89, "Cd 4d": 5, "Ca 3d": 4, "the rest": 3}, "shares_within_0.3_eV_of_the_conduction_band_bottom_percent": {"O 2p": 13, "Ca 3d": 1, "the rest": 86}, "shares_of_the_highest_filled_state_percent": {"O 2p": 89, "Cd 4d": 6, "Ca 3d": 3, "the rest": 2}, "shares_of_the_lowest_empty_state_percent": {"O 2p": 10, "the rest": 90}}, "ground_state": {"method": "r²SCAN", "program": "our DFT code", "energy_above_hull_meV_per_atom": 0, "magnetic_order": "none"}, "notes_on_the_results": {"notes": ["The rest of the states lies in shells that aren't named, such as most elements' outer s, or in no orbital, as between the atoms. At the conduction-band bottom it is so large that the named shells are a poor description. Most metals' empty p shells aren't projected on, so their neighbours' counts and shares take in part of that weight."]}, "run_times": {"this_property": ["Our DFT code, r²SCAN single point with density of states, 2 runs (12 atoms, 5×5×5 k-mesh, 1,440-point k-mesh for the density of states): 22 to 47 s each on 16 vCPUs.", "Of these, the runs added for the analysis of the shells (methods run: r²SCAN) used 13 vCPU-minutes.", "Of these, the runs added for the analysis of the band edges (methods run: r²SCAN) used 5.9 vCPU-minutes.", "A calculation may also rest on runs that weren't added for it."]}}